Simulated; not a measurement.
{"formula": "K2Te", "space_group": "Fm-3m", "property": "refractive index and optical absorption", "method": {"name": "r²SCAN+rVV10 by independent particles, moved to HSE06's gap, without excitons, local fields, phonons or spin–orbit coupling", "program": "dft", "known_error": "In our tests on 54 crystals with direct gaps over 1.2 eV, it missed the refractive index measured below the gap by 3% on average, while Abbe numbers were about a quarter too high, and absorption near the edge was often only half the measured."}, "notes": ["The onsets share the error of HSE06's gap. In our tests on 150 semiconductors to which it gave 1 to 4 eV, HSE06 missed the measured gap by 0.3 eV on average, and was up to about 1 eV too narrow in ionic ones.", "The remaining notes are on the crystal's structure and ground state.", "The gap in r²SCAN+rVV10 is typically 20 to 30% too narrow, by our tests.", "With spin–orbit coupling a gap in r²SCAN+rVV10 is usually too narrow, so it needn't be nearer the real one than the gap without."], "caution": "Some of these results are doubtful; see the notes after them.", "structure": {"cell": {"a": 8.12}, "sites": [["K", "8c", 0.25, 0.25, 0.25], ["Te", "4a", 0, 0, 0]], "relaxed_in": "r²SCAN+rVV10", "starting_structure": "a measured one from the Crystallography Open Database"}, "values": {"refractive_index_at_long_wavelengths": 1.87, "electronic_permittivity": 3.51, "refractive_index_at_589_nm": 1.99, "abbe_number": 9.3, "onset_of_direct_absorption_at_1_per_μm_eV": 3.06, "onset_above_band_gap_eV": 0.06, "onset_of_direct_absorption_at_10_per_μm_eV": 3.7, "direct_absorption_at_589_nm_per_μm": 0, "efficiency_of_an_ideal_solar_cell_0.5_μm_thick_by_direct_absorption_percent": 3.8}, "ground_state": {"method": "r²SCAN+rVV10", "program": "dft", "energy_above_hull_meV_per_atom": 0, "magnetic_order": "none"}, "notes_on_the_results": {"notes": ["Every transition is moved up by 0.45 eV, which makes the least direct gap 3.05 eV, as in HSE06. The band gap in HSE06 is 3.00 eV, and without phonons nothing is absorbed between the two.", "The transition across r²SCAN+rVV10's least direct gap, at Γ, is allowed: its Kane energy 2|p|²/m is 5.48 eV, as a mean over polarisations. That is summed over the 3 transitions within about 0.03 eV of the lowest.", "Up to 10 eV, the mean ε₂, smoothed, has peaks of 5.4 at 4.6 eV, 7.1 at 5.6 eV, 2.6 at 7.6 eV and 2.5 at 9.0 eV.", "Sunlight (AM1.5G) offers 1.9 mA/cm² above the band gap of 3.00 eV, of which a film 500 nm thick on a mirror, with no reflection at its front, absorbs 1.5 by direct transitions. With only the radiative loss of a perfect absorber with that gap, a film's efficiency would be 3.8%.", "Spin–orbit coupling, which is left out, narrows the least direct gap by 0.23 eV, and may move the onsets by as much."]}, "run_times": {"this_property": ["HSE06 single point with band energies (3 atoms, 4×4×4 k-mesh, bands at 1 k-point): 6 s on 16 vCPUs (AMD EPYC).", "r²SCAN+rVV10 single point with independent-particle optics, 2 runs (3 atoms, 5×5×5 k-mesh): 4 s (1 k-point for the optics, 10 empty bands) and 9 s (23 empty bands) on 4 vCPUs (Intel Xeon).", "Together these used 2.5 vCPU-minutes."]}}